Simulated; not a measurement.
{"formula": "PdO2", "space_group": "P4_2/mnm", "property": "electric field gradients and quadrupole couplings", "method": {"name": "r²SCAN", "program": "dft", "known_error": "In our tests on 74 crystals, none a known magnet or with a U, 83 quadrupole couplings lay typically 10% from the measured ones, but small ones can be far off, and in four salts with nearly degenerate d orbitals Fe's Mössbauer splittings were mostly 1.6 to 3 times too large."}, "notes": ["The gradients are for atoms at rest. Vzz is the tensor's principal value of largest size. A coupling is the size of eQVzz/h, for the isotope's tabulated quadrupole moment Q (Stone, IAEA, INDC(NDS)-0833, 2021).", "The gradients are those of the magnetic state, whose order, uneven filling of the orbitals or slight distortion can give a site a gradient or an asymmetry that the structure's symmetry forbids. Where it makes a site's atoms differ, the largest is given. An NQR line leaves out the hyperfine field of that order, which would split it.", "The remaining notes are on the crystal's structure and ground state.", "A real form can lie above another if it is made at high pressure or temperature. DFT can also misrank two forms, as r²SCAN puts rutile above anatase, and hcp Co above bcc.", "Without a U, r²SCAN can turn an insulating oxide or halide with moments into a metal.", "r²SCAN can give a metal moments that are too large, or that the real one lacks, and can choose the wrong order."], "caution": "The crystal's structure or ground state is in some doubt; see the notes after the results.", "values": {"sites": {"Pd": {"Vzz_1e21_V_per_m2": null}, "O": {"Vzz_1e21_V_per_m2": -19.3, "asymmetry": 0.12, "Vzz_axis": "at right angles to c", "isotope": "17O", "quadrupole_coupling_size_MHz": 11.9, "highest_NQR_line_MHz": 3.57}}}, "structure": {"cell": {"a": 4.52, "c": 3.14}, "sites": [["Pd", "2a", 0, 0, 0], ["O", "4f", 0.3082, 0.3082, 0]], "relaxed_in": "r²SCAN", "starting_structure": "a calculated one from the Materials Project"}, "ground_state": {"method": "r²SCAN", "program": "dft", "energy_above_hull_meV_per_atom": 47, "magnetic_order": "ferromagnetic", "kind_of_order_is_decided_in_this_method": false}, "notes_on_the_results": {"notes": ["In 10²¹ V/m², Vzz comes out as −3.9 (asymmetry 0.17) at Pd. That isn't given as a value, since it's what is left of large parts that cancel, on which our codes have disagreed.", "Among the atoms of O, Vzz lies along 2 different directions.", "By Löwdin's projections, O's p orbital along the axis of Vzz holds 1.91 electrons, and the two across it 1.47 each on average. These counts move charge from anions to cations, so they compare only between sites with like neighbours, and to about 0.03 electron. In our tests such counts followed large changes of a gradient, but not always those of about 10%.", "The remaining notes are on the crystal's structure and ground state.", "The crystal lies 47 meV per atom above another structure of this formula, one built by analogy with a form of PtO₂, in space group Pnnm.", "The magnetic order is undecided, since the lowest states are too close to rank with confidence."]}, "run_times": {"this_property": ["r²SCAN single point with electric field gradients, 2 runs (6 atoms, spin-polarised): 25 s (2,744 k-points) and 32 s (5,832 k-points) on 16 vCPUs (AMD EPYC).", "r²SCAN single point (6 atoms, 1,408 k-points, spin-polarised): 42 s on 4 vCPUs (AMD EPYC).", "Together these used 18 vCPU-minutes."]}}